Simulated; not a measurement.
{"material": "amorphous SiO₂/largely crystalline HfO₂ with an oxide layer of 50% Dy and 50% Ta", "family": "dipole layers between amorphous silica and largely crystalline hafnia", "design": {"dopant": "Ta", "codopant": "Dy", "share": 50}, "added_cations_1e14_per_cm2": {"Dy": 3.63, "Ta": 3.63}, "method": "Learned potentials made this structure. NEP89 quenched the two films, and PET-MAD relaxed them, and then, with every mass set to 25 u, melted the middle of the stack at 5000 K, held it at 3200 K for 4.5 ps, cooled it to 1400 K in 9 ps and then to 100 K, and relaxed it. r²SCAN in our DFT code at 500 eV (PAW, Γ point, dipole correction) then relaxed it for up to 12 steps, towards 0.12 eV/Å. Atoms tagged 0 stayed where the potentials put them, and those tagged 2 moved as one body. The undoped stacks' and crystalline oxides' values were calculated beforehand in our DFT code, with the same PAW files. A threshold shift is the vacuum step of a blank, which is the same stack with a layer of HfO₂, less this stack's. The learned potential is poor for open 4f shells, so it melted Y in place of Dy, and only the DFT relaxation tells the two apart. There Dy is trivalent, with its 4f electrons held in the core, so their levels are left out of the gap.", "check_against_measurements": {"summary": "This method missed its check against measured shifts twice. At first, against the stack with no layer, only three of La, Al, Y, Mg and Sc had the right sign, where four were asked. The blank was brought in after that, and Ti, Ta, Sr and three lanthanides were tried, the last with Y standing in for them in the melt. Differences between layers were then 0.32 V off (root mean square), where 0.25 was allowed and predicting no change gives 0.44. Against the blank, ten of the 11 shifts were too negative, and two of the three measured as positive weren't reproduced. The most negative shift was about twice the largest reported for it, and for the four new elements with negative measured shifts, differences were no better than predicting none. So the check supports a large change's direction, and not its size. Most measured doses are unknown, and two values are inferred from abstracts. The other elements, and the gap, thickness and energy, are unchecked.", "properties": {"threshold shift": {"bar": "missed, with differences between layers 0.32 V off, where 0.25 was allowed and predicting no change gives 0.44, and two of three measured positive shifts not reproduced", "least_change_taken_as_resolved": "0.75 V"}}}, "limits": "There is no silicon channel, gate metal or fixed charge, and the layer was put at the interface by hand. The potentials have no explicit long-range electrostatics. PET-MAD's energies favour large dipoles more than r²SCAN's do, so it probably exaggerates differences between layers. The slab's free faces can set its gap. The melt's height is fixed by an assumed volume for each oxide, which the added thickness mostly repeats.", "caution": "Some of these results are doubtful; see the notes after them.", "zero_of_the_shifts": "The blank only adds HfO₂ to HfO₂, which should shift nothing, yet its vacuum step lies 0.26 ± 0.05 V from that of the stack with no layer, for an unknown cause. So the zero of these shifts is unsure by about that much, and those from the blank were mostly more negative than the measured ones. This layer's mean shift is negative from the blank and positive from the stack with no layer, so the calculation doesn't show which way it moves a threshold.", "cells": 128, "threshold_shift_V": {"mean": -0.116, "standard_error": 0.074}, "added_thickness_angstrom": {"mean": 2.893, "standard_error": 0.024}, "slab_gap_r2SCAN_plus_HSE06_opening_eV": {"mean": 4.818, "standard_error": 0.043}, "energy_per_cation_from_crystalline_oxide_eV": {"mean": -0.01, "standard_error": 0.031}, "single_cells_shifts_V": [0.77, -0.64, 0.1, -0.8, 0.13, 0.61, 1.05, -1.03, -0.42, -0.51, -0.33, 0.36, -0.72, 0.89, -0.24, -0.42, -0.53, -0.91, 0.08, 0.52, -0.48, -0.12, -0.3, 0.87, -0.34, 0.31, -0.8, -0.98, 0.09, 0.39, 1.37, -3.34, 0.79, -0.06, 1.08, -2.36, -0.61, -0.39, -0.41, 0.92, -0.42, -0.7, -0.36, -0.38, -0.78, 0.3, 0.37, -0.27, 0.26, -0.55, 0.16, -0.46, 1.24, 1.25, 0.34, 0.27, -0.18, -1.1, 0.68, -0.92, 0.37, 0.38, 0.73, 0.59, -0.02, -0.55, -0.39, -0.6, -0.33, -1.33, -0.05, 0.7, 1.07, -0.14, -0.11, 0.21, -0.25, -0.09, 0.3, -0.47, -0.31, 0.69, -1.03, -1.3, 0.67, -1.66, 0.43, 1.42, -0.91, -1.95, 0.96, -1.33, 0.47, -0.01, 1.09, -0.07, -1.11, -0.73, -0.99, -0.92, -0.49, 0.33, -0.84, -0.09, -0.04, -1.13, 0.34, -0.42, -0.42, -1.15, 0.14, -0.11, -0.72, 0.64, 0.1, 0.32, -0.0, -0.84, 0.55, 1.18, -0.6, 1.73, 2.87, -1.16, -0.88, -0.6, 0.86, -0.15], "report": "Means over 128 cells, each ± its standard error. Learned potentials melted, quenched and relaxed them, and r²SCAN relaxed their middles further.\nThreshold shift from the blank: −0.12 ± 0.07 V. Single cells scatter by 0.84 V, with quartiles of −0.60, −0.13 and +0.37 V.\nThat is a dipole of −0.04 ± 0.03 D for each added cation, counted positive where the hafnia's side is positive.\nFrom the stack with no layer, the shift would be +0.15 ± 0.08 V. The check against measurements didn't settle which zero is better. Of its oxygens, 37% also bind Si and 50% Hf. Its depths have a standard deviation of 1.9 Å.\nTa: effective coordination number 4.9, with Ta–O bonds of 1.93 Å. Of its oxygens, 21% also bind Si and 56% Hf. Its depths have a standard deviation of 1.6 Å.\nAgainst the stack with no layer, Si–O–Si bridges change by −1.1 ± 0.2 a cell, and oxygens on just one Si by +2.2 ± 0.4. Against the blank, whose HfO₂ itself opens about two bridges, they change by +0.9 ± 0.2 and −1.9 ± 0.4.\nThickness added to the stack with no layer: +2.89 ± 0.02 Å. The melt was held 2.95 Å taller, by an assumed 40.6 Å³ for each added cation with its oxygen, so this thickness mostly repeats an input.\nGap of the whole slab: 4.82 ± 0.04 eV, against 5.09 in the blank. It is r²SCAN's mean of 3.77 eV, plus the 1.05 eV that HSE06 adds in 4 of the cells.\nIn r²SCAN the highest filled state lies 95% on O, with 23% in the two unmelted outer layers. In r²SCAN the lowest empty state lies 39% on Ta, 38% on O, 20% on Hf, with 21% in the two unmelted outer layers. A state's shares are as our DFT code divides it among the atoms, and another division would give other shares.\nEnergy to take in a cation from Dy₂O₃ (space group 206, relaxed in r²SCAN in VASP) and Ta₂O₅ (space group 15, relaxed in r²SCAN in VASP): −0.01 ± 0.03 eV. It includes what the fast quench leaves in the glass.\nThe learned potential is poor for open 4f shells, so it melted Y in place of Dy, and only the DFT relaxation tells the two apart. There Dy is trivalent, with its 4f electrons held in the core, so their levels are left out of the gap.\nr²SCAN's root mean square force on the melted atoms was 0.18 eV/Å before it relaxed them. The largest force left in a cell has a median of 0.11 eV/Å, and is at most 4.56.", "notes_on_the_results": {"known_limit": "Where our DFT code holds a lanthanide's 4f shell in the core, it uses pslibrary's PAW files with an added f projector. That projector was set by agreement with VASP, so a repeat in VASP isn't wholly independent. "}, "run_times": ["melt and quench of 2 cells with the learned potential PET-MAD, 64 runs (168 atoms): 2,017 to 6,355 s each on 4 vCPUs (AMD EPYC, Intel Xeon).", "r²SCAN relaxation in our DFT code, 128 runs (168 atoms): 111 to 1,017 s each on 16 vCPUs (AMD EPYC, Intel Xeon).", "HSE06 single point in our DFT code, 4 runs (168 atoms): 610 to 1,222 s each on 16 vCPUs (AMD EPYC, Intel Xeon)."]}